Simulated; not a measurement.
{"formula": "Zn2GaAl8", "space_group": "C2/m", "property": "plasma frequency and Fermi velocity", "method": {"name": "r²SCAN", "program": "The DFT code and BoltzTraP2 26.3.1", "known_error": "In our tests on 28 metals, its plasma frequencies missed the measured ones by 13% in the median and were mostly too high, most of all in the magnets Fe and FeSn, at 1.7 and 2.6 times the measured."}, "notes": ["The sums over the Fermi surface are at 300 K, without spin–orbit coupling. The plasma frequency is Drude's, unscreened. All electrons are taken to have one mean free path λ, which isn't calculated. Correlations that make electrons heavier are left out."], "caution": "Some of these results are doubtful; see the notes after them.", "structure": {"cell": {"a": 14.289, "b": 4.013, "c": 6.307, "beta": 106.15}, "sites": [["Zn", "4i", 0.2717, 0, 0.3627], ["Ga", "2a", 0, 0, 0], ["Al", "4i", 0.0929, 0, 0.4584], ["Al", "4i", 0.1827, 0, 0.912], ["Al", "4i", 0.3616, 0, 0.8122], ["Al", "4i", 0.4528, 0, 0.2738]], "relaxed_in": "r²SCAN", "starting_structure": "a calculated one from the Alexandria database"}, "values": {"plasma_frequency_eV": 10.33, "rms_fermi_velocity_1e5_m_per_s": 13.9, "resistivity_times_mean_free_path_1e-16_ohm_m2": 6.75, "lowest_plasma_frequency_eV": 9.98, "highest_plasma_frequency_eV": 10.74, "resistivity_times_mean_free_path_along_best_axis_1e-16_ohm_m2": 6.32, "resistivity_times_mean_free_path_along_worst_axis_1e-16_ohm_m2": 7.17}, "ground_state": {"method": "r²SCAN", "program": "dft", "energy_above_hull_meV_per_atom": 44, "magnetic_order": "none"}, "notes_on_the_results": {"notes": ["The plasma frequency is 10.74 eV along b, 10.26 at 5° from the normal to the ab plane and 9.98 at 5° from a, with a root mean square of 10.33. On their own k-mesh, these sums have 0.33 states per eV and atom at the Fermi level.", "The resistivity times λ is 6.32 × 10⁻¹⁶ Ω m² along b, 6.83 at 12° from the normal to the ab plane and 7.17 at 12° from a, with a harmonic mean of 6.75.", "A check of the slopes at some points suggests that the interpolation makes the plasma frequency about 4% too low."]}, "run_times": {"this_property": ["r²SCAN single point with band energies, 22 runs (11 atoms, 280 k-points): from 7 s (bands at 128 k-points) to 34 s (bands at 2,086 k-points) on 16 vCPUs (AMD EPYC), summing to 6.7 min.", "BoltzTraP2, band interpolation and Boltzmann transport, 4 runs (11 atoms, 8 bands): from 14 s (952 irreducible k-points) to 55 s (2,646 irreducible k-points) on 4 vCPUs (AMD EPYC), summing to 1.8 min.", "BoltzTraP2, band interpolation and Boltzmann transport, 2 runs (11 atoms, 8 bands): 1.9 min (7,352 irreducible k-points) and 21 min (16,682 irreducible k-points) on 32 vCPUs.", "Together these used 14 vCPU-hours."]}}